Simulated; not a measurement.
{"formula": "Mg2MnHfO6", "space_group": "R3", "property": "lattice thermal conductivity", "of": {"temperature_K": 300}, "method": {"name": "the phonons' Boltzmann equation with three-phonon, four-phonon and isotope scattering but none by spins, and wave-like tunnelling between branches, on forces from r²SCAN+U", "program": "The DFT code, phono3py 4.13 and FourPhonon 1.3, with our own scripts for the force constants", "known_error": "In our test of r²SCAN near 300 K on 44 crystals that are bonded in three dimensions, it lay typically 13% above single crystals' measured values and 50% above polycrystals', and one in ten was off by a factor of 2. None of those was a metal or a magnet, or held hydrogen."}, "notes": ["The crystal is taken as perfectly ordered, and any mixing of its elements on one kind of site, as in a solid solution, would usually lower the conductivity, and greatly if their masses differ widely.", "The conductivity is a mean over directions, for the perfect lattice as it is at 0 K, whether or not that survives to this temperature.", "The force constants were fitted to the forces in 142 randomly displaced supercells, with Born charges found by perturbation theory with PBEsol+U, on the crystal as relaxed in that, with a U of 3.9 eV on Mn.", "The forces are those of the ferromagnetic state that was calculated, at 0 K. Heat that the spins carry is left out, and so is their scattering of phonons. That scattering would lower the lattice's part, above all where the spins are disordered. In our test at 300 K, MnF₂, MnO and MnTe, and NiO and Fe₂O₃ with a U, came out at 0.7 to 1.4 times their measured conductivities, but Cr₂O₃ at 3.4 times.", "The strongest bonds set the cubic forces' share, which says little of a loosely held atom.", "The carriers' medians are weighted by the heat that each mode carries, and that of the free path needn't be the product of the other two. These medians follow whichever modes still carry the heat, so more scattering can raise them.", "Branches are counted from the lowest at each wavevector.", "The phonons' mesh has 1,089 wavevectors, and a listed mode's share of the heat is that of all its equivalent wavevectors together. The modes nearest Γ also stand for the longer waves that the mesh misses, so their shares, and those of the lowest frequencies, depend on the mesh.", "Tunnelling between branches is in the conductivity, and is left out of the shares of the heat and of the medians.", "An element's sites are numbered in the order in which the structure lists them.", "The heat capacity and the diffusivity too are the vibrations' alone.", "Wavevectors q are in the reciprocal axes of the conventional cell.", "The values leave out spin–orbit coupling.", "The remaining notes are on the crystal's structure and ground state.", "In our tests on oxides, the gap in r²SCAN with a U missed measured ones by 0.5 eV on average, and was about as often too wide as too narrow.", "r²SCAN+U can choose the wrong magnetic order, or give one to a crystal that really has none."], "structure": {"cell": {"a": 5.121, "c": 13.762}, "sites": [["Mg", "3a", 0, 0, 0], ["Mg", "3a", 0, 0, 0.4936], ["Mn", "3a", 0, 0, 0.7015], ["Hf", "3a", 0, 0, 0.2088], ["O", "9b", 0.0386, 0.337, 0.7715], ["O", "9b", 0.0479, 0.6784, 0.2772]], "relaxed_in": "r²SCAN+U (U = 1.7 eV on Mn)", "starting_structure": "a calculated one from the Alexandria database"}, "values": {"conductivity_W_per_m_K": 9.6, "conductivity_by_axis_W_per_m_K": {"a": 9.5, "b": 9.5, "c": 9.8}, "isotopically_pure_conductivity_W_per_m_K": 9.7, "conductivity_in_100_nm_grains_W_per_m_K": 5.1, "frequency_below_which_heat_is_carried_in_100_nm_grains_cm-1": {"50%": 89, "90%": 308}, "percent_of_heat_by_the_lowest_three_branches_in_100_nm_grains": 81, "lattice_thermal_diffusivity_mm2_per_s": 3.3, "isochoric_heat_capacity_MJ_per_m3_K": 2.94, "heat_carriers": {"median_free_path_nm": 85, "median_speed_km_per_s": 3.8, "median_lifetime_ps": 17, "percent_of_heat_capacity_that_carries_half_the_heat": 0.37}, "frequency_below_which_heat_is_carried_cm-1": {"50%": 68, "90%": 190}, "percent_of_heat_by_frequency_cm-1": {"0 to 50": 25, "50 to 100": 51, "100 to 150": 13, "150 to 200": 1, "200 to 250": 3, "250 to 300": 1, "300 to 350": 2, "over 350": 3}, "percent_of_heat_by_branch": {"1": 30, "2": 29, "3": 31, "4": 1, "5": 1, "6": 2, "7 to 30": 7}, "modes_that_carry_the_most_heat": [{"branch": 3, "at": "q = (1/11, 0, 0)", "equivalent_wavevectors": 6, "frequency_cm-1": 51, "speed_km_per_s": 7.2, "lifetime_ps": 52, "percent_of_heat": 10.1}, {"branch": 1, "at": "q = (1/11, 0, 0)", "equivalent_wavevectors": 6, "frequency_cm-1": 27, "speed_km_per_s": 3.9, "lifetime_ps": 79, "percent_of_heat": 4.6}, {"branch": 3, "at": "q = (0, 0, 1/3)", "equivalent_wavevectors": 2, "frequency_cm-1": 56, "speed_km_per_s": 6.7, "lifetime_ps": 58, "percent_of_heat": 4.5}, {"branch": 2, "at": "q = (1/11, 0, 0)", "equivalent_wavevectors": 6, "frequency_cm-1": 31, "speed_km_per_s": 4.5, "lifetime_ps": 57, "percent_of_heat": 4.3}, {"branch": 1, "at": "q = (1/11, 0, 1/3)", "equivalent_wavevectors": 6, "frequency_cm-1": 42, "speed_km_per_s": 3.8, "lifetime_ps": 61, "percent_of_heat": 3.4}, {"branch": 2, "at": "q = (0, 1/11, 1/3)", "equivalent_wavevectors": 6, "frequency_cm-1": 45, "speed_km_per_s": 4.2, "lifetime_ps": 49, "percent_of_heat": 3.3}, {"branch": 1, "at": "q = (0, 1/11, 1/3)", "equivalent_wavevectors": 6, "frequency_cm-1": 41, "speed_km_per_s": 3.8, "lifetime_ps": 56, "percent_of_heat": 3.0}, {"branch": 3, "at": "q = (1/11, 0, 1/3)", "equivalent_wavevectors": 6, "frequency_cm-1": 76, "speed_km_per_s": 6.6, "lifetime_ps": 17, "percent_of_heat": 2.8}], "heat_capacity_weighted_anharmonic_linewidth_percent_of_frequency": 1.3, "cubic_forces_at_classical_thermal_displacements_percent_of_harmonic": 14, "four_phonon_percent_of_heat_carrying_phonons_scattering": 3, "tunnelling_percent_of_conductivity": 3}, "ground_state": {"method": "r²SCAN+U", "program": "dft", "energy_above_hull_meV_per_atom": 83, "magnetic_order": "ferromagnetic"}, "notes_on_the_results": {"notes": ["The conductivity would be 3% higher without four-phonon scattering, and unchanged in the relaxation-time approximation.", "Our own correction for the longest sound waves, which phono3py's mesh samples poorly, gives 17% of the conductivity.", "The grains' walls are taken to scatter every phonon. The conductivity in grains includes 0.27 W/(m K) of tunnelling, which was calculated again with the walls' scattering added to the modes' widths.", "By the fitted force constants, the lowest optical mode at Γ is 188 cm⁻¹, moving the atoms mostly along c, with 41% of its kinetic energy on Hf, 27% on Mg (27% on Mg2), 21% on O (12% on O2) and 10% on Mn; and the lowest mode of the waves that double the cell, at q = (1/2, 0, 1/2), is 108 cm⁻¹, with 79% of its kinetic energy on Hf, 11% on O and 10% on Mg. A mode can be low because its atoms are heavy, so these shares needn't show which atom is held most loosely.", "A separate calculation of its harmonic spectrum, by frozen waves, found no imaginary mode at its own wavevectors."]}, "run_times": {"this_property": ["Drawing of randomly displaced supercells: 1 s on 4 vCPUs (AMD EPYC).", "r²SCAN+U single point, 114 runs (spin-polarised): from 9 s (30 atoms, 18 k-points) to 33 s (50 atoms, 12 k-points) on 16 vCPUs, summing to 37 min.", "r²SCAN+U single point, 32 runs (spin-polarised): from 29 s (30 atoms, 9 k-points) to 63 s (40 atoms, 2×2×2 k-mesh) on 4 vCPUs (Intel Xeon), summing to 23 min.", "PBEsol+U single point, 2 runs (10 atoms, spin-polarised): 12 s (98 k-points) and 30 s (432 k-points) on 4 vCPUs (Intel Xeon).", "PBEsol+U relaxation (10 atoms, 98 k-points, spin-polarised, 6 steps): 21 s on 4 vCPUs (Intel Xeon).", "PBEsol+U single point with band energies (10 atoms, 432 k-points, bands at 92 k-points, spin-polarised): 12 s on 16 vCPUs (Intel Xeon).", "PBEsol+U single point with band energies, 3 runs (10 atoms, 432 k-points, spin-polarised): from 29 s (bands at 7 k-points) to 31 s (bands at 19 k-points) on 4 vCPUs (Intel Xeon), summing to 90 s.", "PBEsol+U DFPT permittivity and Born charges with their ground state (10 atoms, 162 k-points, further k-points of its own for the field's response, spin-polarised): 41 s on 16 vCPUs (Intel Xeon).", "phono3py and FourPhonon, phonon Boltzmann transport with three-phonon scattering and randomly sampled four-phonon processes, after a fit of force constants to given forces (10 atoms, 1,089 three-phonon q-points): 3.5 min on 16 vCPUs (AMD EPYC).", "Together these used 13 vCPU-hours."]}}